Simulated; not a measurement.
{"formula": "TlSrTeBr", "space_group": "R3m", "property": "electric field gradients and quadrupole couplings", "method": {"name": "r²SCAN+rVV10", "program": "dft", "known_error": "In our tests on 74 crystals, 83 quadrupole couplings of various elements lay typically 10% from the measured ones, and within 25% four times in five, though small ones can be far off."}, "notes": ["The gradients are for atoms at rest. Vzz is the tensor's principal value of largest size. A coupling is the size of eQVzz/h, for the isotope's tabulated quadrupole moment Q (Stone, IAEA, INDC(NDS)-0833, 2021).", "Spin–orbit coupling is left out, which can move the gradients at and beside Tl and Te. In our tests it moved some heavy elements' by next to nothing, and Bi's in Bi₂Se₃ by over half.", "We haven't compared a gradient at Tl with measurement, so the known error doesn't cover it.", "The remaining notes are on the crystal's structure and ground state.", "Without spin–orbit coupling, the gap in r²SCAN+rVV10 of a halide of Tl or Pb is typically about 10% too narrow.", "With spin–orbit coupling a gap in r²SCAN+rVV10 is usually too narrow, so it needn't be nearer the real one than the gap without."], "values": {"sites": {"Tl": {"Vzz_1e21_V_per_m2": -2.48, "asymmetry": 0.0}, "Sr": {"Vzz_1e21_V_per_m2": 1.46, "asymmetry": 0.0, "isotope": "87Sr", "quadrupole_coupling_size_MHz": 10.7, "highest_NQR_line_MHz": 1.79}, "Te": {"Vzz_1e21_V_per_m2": 2.79, "asymmetry": 0.0}, "Br": {"Vzz_1e21_V_per_m2": -2.39, "asymmetry": 0.0, "Vzz_axis": "along c", "isotope": "79Br", "quadrupole_coupling_size_MHz": 17.8, "highest_NQR_line_MHz": 8.92}}}, "structure": {"cell": {"a": 4.633, "c": 23.907}, "sites": [["Tl", "3a", 0, 0, 0], ["Sr", "3a", 0, 0, 0.4903], ["Te", "3a", 0, 0, 0.7454], ["Br", "3a", 0, 0, 0.2253]], "relaxed_in": "r²SCAN+rVV10", "starting_structure": "a calculated one from the Alexandria database"}, "ground_state": {"method": "r²SCAN+rVV10", "program": "dft", "energy_above_hull_meV_per_atom": 47, "magnetic_order": "none"}, "notes_on_the_results": {"notes": ["By Löwdin's projections, Br's p orbital along the axis of Vzz holds 1.81 electrons, and the two across it 1.80 each on average. These counts move charge from anions to cations, so they compare only between sites with like neighbours, and to about 0.03 electron. In our tests an imbalance of under 0.2 electron followed the gradient poorly."]}, "run_times": {"this_property": ["r²SCAN+rVV10 single point with electric field gradients (4 atoms, 256 k-points): 20 s on 4 vCPUs (Intel Xeon).", "r²SCAN+rVV10 single point (4 atoms, 256 k-points): 20 s on 4 vCPUs (Intel Xeon).", "Together these used 2.7 vCPU-minutes."]}}